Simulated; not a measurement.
{"formula": "Sn5Sb4Se", "space_group": "I4/mmm", "property": "Mössbauer parameters", "of": {"nucleus": "121Sb"}, "method": {"name": "r²SCAN+rVV10", "program": "dft", "known_error": "In our tests its isomer shifts missed 16 measured ones by 0.5 mm/s on average, and its quadrupole couplings missed 83 measured ones of various elements, three of them Sb's, by 10% in the median."}, "notes": ["The parameters are for atoms at rest. Velocities are for the γ ray of 37.13 keV. The coupling is eQVzz, for the ground level's tabulated quadrupole moment Q of −543 mb (Stone, IAEA, INDC(NDS)-0833, 2021). A site's number counts its element's sites in the structure's order.", "The isomer shift is against InSb, from the density at the nucleus by a straight line that is fitted to the measured shifts of 16 sites. In our tests that line put InSb itself at +0.47 mm/s, and not at zero. How well it ranks similar crystals hasn't been tested.", "Spin–orbit coupling is left out, which can move the gradients at and beside Sn and Sb. In our tests it moved some heavy elements' by next to nothing, and Bi's in Bi₂Se₃ by over half."], "caution": "Some of these results are doubtful; see the notes after them.", "structure": {"cell": {"a": 4.294, "c": 30.409}, "sites": [["Sn", "2a", 0, 0, 0], ["Sn", "4e", 0, 0, 0.2007], ["Sn", "4e", 0, 0, 0.4012], ["Sb", "4e", 0, 0, 0.0994], ["Sb", "4e", 0, 0, 0.3007], ["Se", "2b", 0, 0, 0.5]], "relaxed_in": "r²SCAN+rVV10", "starting_structure": "a calculated one from the Alexandria database"}, "values": {"sites": {"Sb1": {"isomer_shift_mm_per_s": -1.25, "quadrupole_coupling_mm_per_s": -1.53, "Vzz_1e21_V_per_m2": 3.49, "asymmetry": 0, "Vzz_axis": "along c (towards a neighbouring Sn)"}, "Sb2": {"isomer_shift_mm_per_s": -1.17, "quadrupole_coupling_mm_per_s": 1.55, "Vzz_1e21_V_per_m2": -3.54, "asymmetry": 0, "Vzz_axis": "along c (towards a neighbouring Sn)"}}, "mean_isomer_shift_mm_per_s": -1.21}, "ground_state": {"method": "r²SCAN+rVV10", "program": "dft", "energy_above_hull_meV_per_atom": 25, "magnetic_order": "none"}, "notes_on_the_results": {"notes": ["At Sb2, a coarser mesh of k-points changes the quadrupole coupling by 0.09 mm/s.", "By Löwdin's projections, Sb1's valence shell holds 1.65 s and 3.34 p electrons, of which the p orbital along the axis of Vzz holds 1.09 electrons, and the two across it 1.13 each on average; Sb2's valence shell holds 1.65 s and 3.37 p electrons, of which the p orbital along the axis of Vzz holds 1.15 electrons, and the two across it 1.11 each on average. These counts move charge from anions to cations, so they compare only between sites with like neighbours, and to about 0.03 electron. In our tests an imbalance of under 0.2 electron followed the gradient poorly. In a few test crystals an s electron was worth about −19 mm/s of shift, and a p electron +1."]}, "run_times": {"this_property": ["r²SCAN+rVV10 single point with electric field gradients, 2 runs (10 atoms): 14 s (675 k-points) and 20 s (1,600 k-points) on 16 vCPUs (AMD EPYC).", "r²SCAN+rVV10 single point (10 atoms, 324 k-points): 40 s on 4 vCPUs (AMD EPYC).", "Together these used 12 vCPU-minutes."]}}